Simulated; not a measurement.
{"formula": "ScZr2TiBi2", "space_group": "I4mm", "property": "altermagnetism and spin splitting", "method": {"name": "r²SCAN", "program": "dft", "known_error": "Its classing of a given order agreed with a second analysis for all 137 antiferromagnets in our tests, so it is as sure as the calculated order and structure."}, "notes": ["In the calculated order, spins are opposed in all of the Ti–Ti pairs at 4.27 Å and in none at 6.04 Å. The real crystal's pattern can be another.", "The values leave out spin–orbit coupling.", "The remaining notes are on the crystal's structure and ground state.", "r²SCAN can give a metal moments that are too large, or that the real one lacks, and can choose the wrong order."], "values": {"is_altermagnet": false, "largest_spin_moment_within_a_sphere_μB": 1.4}, "structure": {"cell": {"a": 4.269, "c": 15.657}, "sites": [["Sc", "2a", 0, 0, 0], ["Zr", "4b", 0, 0.5, 0.172], ["Ti", "2a", 0, 0, 0.3266], ["Bi", "2a", 0, 0, 0.5225], ["Bi", "2a", 0, 0, 0.8144]], "relaxed_in": "r²SCAN", "starting_structure": "a calculated one from the Open Quantum Materials Database"}, "ground_state": {"method": "r²SCAN", "program": "dft", "energy_above_hull_meV_per_atom": 85, "magnetic_order": "antiferromagnetic"}, "notes_on_the_results": {"notes": ["It isn't an altermagnet, since a translation takes one spin's atoms to the other's, which makes the two spins' bands the same at every k-point. None of the orders that were searched is one."]}}